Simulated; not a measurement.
{"formula": "FeSi", "space_group": "P2_13", "property": "relaxed structure and ground state", "method": {"name": "OFR2", "program": "VASP 6.6.1", "in_general": "The crystal is relaxed with density functional theory in VASP, a plane-wave PAW code, using OFR2, a meta-GGA functional that takes the density's Laplacian in place of the orbitals' kinetic energy, with spin. DFT starts from a learned potential's guess (PET-MAD or PET-OMat) where that lies near the starting structure, and from the starting structure too where the guess goes far. A few collinear magnetic orders are tried wherever a moment survives, and the relaxation keeps the starting symmetry unless such an order lowers it. All this is at 0 K, for perfectly ordered crystals, without zero-point energy, spin–orbit coupling, a Hubbard U or long-range dispersion forces. VASP gives the energies, forces and stresses, and our own optimiser moves the atoms and the cell, with the stress corrected for the finite cutoff. In our tests 14 of 17 magnets with up to four atoms gave a result, for 4 to 38 core-hours each, and most larger ones hadn't after three hours on 16 CPUs. Its stress missed its energy's slope by enough to move the volumes of elemental H, Mn and Fe by 4 to 5%, and its forces on Zr were noisy by up to 0.08 eV/Å. Two elements that it doesn't take here converged in it to energies that seem too low by over 0.1 eV per atom, and a compound could do the same.", "caveats": ["In our tests this functional took one or more elements, which it isn't run on, to energies that seem too low by over 0.1 eV per atom. A compound could do the same."]}, "values": {"volume_Å3_per_atom": 10.68, "density_g_per_cm3": 6.53, "formation_energy_eV_per_atom": -0.442, "band_gap_eV": 0.24, "least_direct_gap_eV": 0.25, "magnetic_order": "none"}, "structure": {"cell": {"a": 4.404}, "sites": [["Fe", "4a", 0.1132, 0.1132, 0.1132], ["Si", "4a", 0.409, 0.409, 0.409]], "relaxed_in": "OFR2", "starting_structure": "a calculated one from the Materials Project", "before_relaxation": {"space_group": "P2_13", "cell": {"a": 4.402}, "sites": [["Fe", "4a", 0.1131, 0.1131, 0.1131], ["Si", "4a", 0.4087, 0.4087, 0.4087]]}}, "notes_on_the_results": {"notes": ["Relaxed FeSi: space group P2_13, 8 atoms in the primitive cell, 10.68 Å³ per atom, 6.53 g/cm³", "Neighbours: Fe has 7 Si (1 at 2.26, 3 at 2.29 and 3 at 2.47 Å) and 6 Fe at 2.70 Å. Si has 7 Fe (1 at 2.26, 3 at 2.29 and 3 at 2.47 Å). The shortest Si–Si distance is 2.73 Å.", "Formation energy: −0.442 eV per atom, from ferromagnetic bcc Fe (space group Im-3m) and Si (space group Fd-3m).", "Magnetism: no moments. No lower state came from starting with parallel or opposed spins.", "Band gap (OFR2): 0.24 eV, indirect, from a point near k = (0.33, 0.05, 0) to a point near k = (0.38, 0.05, 0.14). At their nearest, the two edges' k-points lie 0.21 Å⁻¹ apart. The least direct gap is 0.25 eV, at a point near k = (0.38, 0.08, 0.01). Here k is in the reciprocal axes of the conventional cell."]}, "run_times": {"this_calculation": ["VASP, OFR2 single point, 11 runs: from 39 s (8 atoms, 128 k-points, light settings) to 4.7 min (16 atoms, 4×4×4 k-mesh, spin-polarised, light settings) on 4 vCPUs, summing to 20 min.", "VASP, OFR2 single point, 9 runs (spin-polarised, light settings): from 1.9 min (16 atoms, 54 k-points) to 37 min (8 atoms, 250 k-points) on 16 vCPUs, summing to 82 min.", "The learned potential PET-OMat, finite-difference Hessian to precondition DFT's relaxation, 7 runs (8 atoms): 8 to 10 s each on 4 vCPUs, summing to 60 s.", "VASP, OFR2 relaxation, 2 runs (8 atoms, 108 k-points, 3 steps): 2.6 to 3.0 min each on 4 vCPUs.", "VASP, OFR2 relaxation, 5 runs (8 atoms): from 85 s (250 k-points, 3 steps) to 42 min (5×5×5 k-mesh, spin-polarised, 7 steps) on 16 vCPUs, summing to 2.1 h.", "VASP, OFR2 single point with band energies (8 atoms, 250 k-points, bands at 152 k-points): 6.7 min on 4 vCPUs (Intel Xeon).", "Together these used 57 vCPU-hours."]}}